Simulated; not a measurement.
{"formula": "Hf2MoAl", "space_group": "Fm-3m", "property": "optical response and colour of a metal", "method": {"name": "r²SCAN", "program": "dft", "known_error": "In our tests on 21 metals, its reflectance near 633 nm missed the measured one by 4 percentage points in the median, but by 19 to 28 in copper, TiN and AuAl₂, and in an earlier test by 38 in VN."}, "notes": ["The spectrum is that of independent particles, without local fields or spin–orbit coupling. The free electrons' damping isn't calculated, but taken as 0.1 eV. The transitions between bands are smeared by 0.1 eV, and their lifetimes, which would smooth peaks and dips, are left out.", "A reflectance is a flat surface's at normal incidence, and the colour is that of its mirror reflection in daylight. They and ε are means over polarisations. The film is free-standing and has that mean ε, and the sunlight is AM1.5G. The sphere is far smaller than the wavelength, and a value for a range is a mean over photon energy. The dip is the lowest clear local minimum from 390 to 750 nm, and its place is only rough.", "The lowest plasmon is taken as the first energy at which ε₁ rises through zero with an ε₂ under 2, or under 5 if that zero is sharp. The strongest peak of energy loss can lie far higher. Over 8 eV ε₁ often grazes zero, so the plasmon can be many eV wide, and another zero could have counted. Its energy hasn't been tested against measurement."], "values": {"unscreened_plasma_energy_of_free_electrons_eV": 3.67, "lowest_plasmon_eV": 17.43, "interband_onset_eV": null, "reflectance_percent": {"450 nm": 51, "550 nm": 46, "633 nm": 50, "650 nm": 52}, "permittivity_at_633_nm": {"ε1": 2.8, "ε2": 19}, "dip_in_reflectance": {"wavelength_nm": 520, "reflectance_percent": 45}, "interband_ε2": {"0.5 eV": 23, "0.75 eV": 15, "1 eV": 17, "1.25 eV": 44, "1.5 eV": 42, "2 eV": 18, "3 eV": 23, "5 eV": 8.0}, "colour_CIELAB": {"L*": 74, "a*": 5, "b*": -4, "C*": 6}, "sunlight_absorbed_by_an_opaque_piece_percent": 45, "daylight_through_a_10_nm_film_percent": 25, "absorption_of_a_small_sphere_in_water_um2_per_um3": {"400 to 700 nm": 10, "700 to 1350 nm": 3.3}, "mean_interband_ε2_from_800_to_2500_nm": 28}, "structure": {"cell": {"a": 6.665}, "sites": [["Hf", "8c", 0.25, 0.25, 0.25], ["Mo", "4a", 0, 0, 0], ["Al", "4b", 0.5, 0.5, 0.5]], "relaxed_in": "r²SCAN", "starting_structure": "a calculated one from the Alexandria database"}, "ground_state": {"method": "r²SCAN", "program": "dft", "energy_above_hull_meV_per_atom": 45, "magnetic_order": "none"}, "notes_on_the_results": {"notes": ["The mean ε₁ first rises through zero at 0.65 eV, but with an ε₂ of 22 that is too damped to count as a plasmon. The lowest zero that is sharp, or has little loss, is the plasmon at 17.43 eV.", "Up to 8 eV, the mean ε₂ of the transitions between bands has local peaks of 56 at 1.4 eV, 24 at 3.2 eV and 7.9 at 6.9 eV. It is already over 1 at 0.3 eV, the lowest energy that is looked at, so no onset is given. A clear window, in which it stays under 1 just above the plasmon, is looked for only where the plasmon lies under 5 eV.", "Between 0.5 and 5 eV, a small sphere of it in water absorbs with its most prominent peak at 2.30 eV, where its cross-section for each volume is 11 μm² per μm³ and ε is 6.6 + 17i. By 5 eV that cross-section has risen further, to 57. The sphere's plasmon needs ε₁ near −3.5 and a small ε₂.", "The remaining notes are on the crystal's structure and ground state.", "The crystal lies 45 meV per atom above another structure of this formula, one from OQMD in space group P4/mmm."]}, "run_times": {"this_property": ["r²SCAN single point with independent-particle optics (4 atoms, 9×9×9 k-mesh, 73 bands, k·p interpolation between the k-points): 38 s on 4 vCPUs (Intel Xeon)."]}}